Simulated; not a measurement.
{"subject": "Segregation of S in place of Si to the coincidence interface of Si-terminated CoSi2(111) with N-terminated wurtzite AlN(000-1)", "series": ["Guests in place of Si at the coincidence interface of Si-terminated CoSi2(111) with N-terminated wurtzite AlN(000-1), in which the guest changes", "S in place of Si at the interfaces of CoSi2 (fluorite), in which the other material or the faces that meet changes"], "method": "Plane-wave PAW r²SCAN, at a cutoff of 510 eV, with no spin–orbit coupling, zero-point energy or entropy. The periodic cell has 212 sites and one guest for every 1.10 nm² of the interface, 11.3 Å from its images. Its size is fixed, and its second interface, whose atoms are held, is 12.4 Å away across the CoSi2. The learned potential PET-MAD proposed forms at the interface from 94 starts. r²SCAN relaxed 7 of those forms, mostly the likeliest to be lowest. The perfect crystal, in a cell of 96 sites, was searched likewise. Throughout, the perfect crystal included, the guest replaces one Si atom. It may prefer another sort of site, which isn't compared here. A guest beside a vacancy wasn't tried, and a large one may lie lower there. Nor was it tried on the sites of the AlN or inside that, where it may lie lower. Relaxations ran to 0.015 eV/Å, looser than the program's default, on 4 k-points with a Gaussian smearing of 0.25 eV. Each energy is a single point on 25 k-points, at a smearing of 0.15 eV, with a search for lower electronic states, extrapolated to no smearing. In those the program solves a few k-points and interpolates to the rest, which isn't its default, and the search's trials take a coarser mesh. The other cells' meshes are about as dense. The other methods are such single points on r²SCAN's lowest structures, scaled to their own volume of CoSi2: PBEsol (480 eV, lengths × 0.9993) and RPBE (480 eV, lengths × 1.0144). Neighbours are an element's atoms up to 1.25 times as far as its nearest. A segregation energy is a form's energy less that of the guest's lowest form in the perfect crystal, so a negative one means that the interface binds it. Whether the guest would dissolve or precipitate isn't tested.", "known_errors": "In our tests on 6 cases at interfaces, twice the area moved the lowest segregation energy by 0.04 eV on average (8% of the mean size, and at most 0.11 eV), and the change in the work of separation by 0.07 eV on average (8% of the mean size, and at most 0.18 eV). Harder searches on other potentials found a form over 0.05 eV lower, in the bulk or at the interface, in none of 20 random cases, and on the faces in 4 of 20. None of those tests had a compound wire or SiO2. ", "lab_check": "Too few measurements could be compared to pass or fail our segregation energies at interfaces. Against the only one, a loosely measured enthalpy at Al's interface with Al₂O₃, r²SCAN bound the guest too weakly, by 57% of the measured size.", "clean_interface": {"method": "r²SCAN", "surface_cells_of_wire_and_partner": [9, 13], "angle_between_their_shortest_lattice_vectors_deg": 13.9, "wire_strain_percent": 0, "partner_principal_strains_percent": [0.7, 0.7], "wire_thickness_A": 12.4, "partner_thickness_A": 10.2, "wire_atoms_in_a_full_layer": 27, "wire_atoms_added_at_the_interface": 0, "wires_outer_layers": [{"atoms": 27, "spacing_from_the_partners_first_layer_A": 2.49}], "pairs_across_the_interface": {"Co-Al": {"shortest_A": 2.85, "within_2.96_A": {"pairs_per_nm2": 0.9, "mean_A": 2.85}}, "Co-N": {"shortest_A": 2.1, "within_2.36_A": {"pairs_per_nm2": 2.7, "mean_A": 2.16}}, "Si-Al": {"shortest_A": 2.71, "within_2.78_A": {"pairs_per_nm2": 5.4, "mean_A": 2.74}}, "Si-N": {"shortest_A": 1.81, "within_2.18_A": {"pairs_per_nm2": 9.1, "mean_A": 1.85}}}, "a_layer_of_the_wire": "It has 3 planes, over which its values are means. The outermost plane is 1.77 Å from the partner's first layer.", "work_of_separation_J_m2": 3.28, "work_of_adhesion_against_a_perfect_face_J_m2": 3.28, "work_of_parting_one_layer_within_the_wire_J_m2": 2.78, "found_by": "learned potentials' searches over translations and the number of the wire's formula units, with the lowest forms relaxed in r²SCAN. The orientation and termination were chosen, and the interface was kept sharp."}, "in_the_perfect_crystal": [{"form": "in place of Si", "r²SCAN": {"site_without_the_guest": {"neighbours": "4 Co at a mean 2.30 Å and 6 Si at a mean 2.66 Å", "Voronoi_volume_A3": 13.5}, "guest_to_neighbours_A": {"Co": [2.2, 2.2, 2.2, 2.2], "Si": [2.74, 2.74, 2.75, 2.75, 2.75, 2.76]}, "guest_Voronoi_volume_A3": 13.4, "largest_move_of_the_host_A": 0.11, "guest_Bader_charge_e": -0.65}}], "at_the_interface": [{"form": "in place of Si, 2.1 Å from the plane", "such_places_per_nm2": 0.91, "r²SCAN": {"site_without_the_guest": {"neighbours": "4 Co at a mean 2.35 Å and 4 Si at a mean 2.58 Å", "Voronoi_volume_A3": 13.3}, "guest_off_that_site_A": 0.54, "guest_to_neighbours_A": {"Co": [2.2, 2.31, 2.55], "Si": [2.23, 2.45]}, "guest_Voronoi_volume_A3": 14.7, "largest_move_of_the_host_A": 0.89, "guest_Bader_charge_e": -1.02, "segregation_energy_eV": -0.75}}, {"form": "in place of Si, 3.5 Å from the plane (the roomiest site)", "such_places_per_nm2": 0.91, "r²SCAN": {"site_without_the_guest": {"neighbours": "4 Co at a mean 2.38 Å and 5 Si at a mean 2.75 Å", "Voronoi_volume_A3": 15.5}, "guest_to_neighbours_A": {"Co": [2.24, 2.28, 2.29, 2.42], "Si": [2.76, 2.76, 2.94, 2.98, 2.98, 3.32, 3.41]}, "guest_Voronoi_volume_A3": 15.5, "largest_move_of_the_host_A": 0.18, "guest_Bader_charge_e": -0.65, "segregation_energy_eV": -0.42}}, {"form": "in place of Si, 2.4 Å from the plane", "such_places_per_nm2": 0.91, "r²SCAN": {"site_without_the_guest": {"neighbours": "4 Co at a mean 2.30 Å and 4 Si at a mean 2.55 Å", "Voronoi_volume_A3": 13.3}, "guest_to_neighbours_A": {"Co": [2.29, 2.29, 2.3, 2.35], "Si": [2.39, 2.6, 2.87, 2.95]}, "guest_Voronoi_volume_A3": 14.4, "largest_move_of_the_host_A": 0.59, "guest_Bader_charge_e": -0.79, "segregation_energy_eV": -0.32}}, {"form": "in place of Si, 1.9 Å from the plane", "such_places_per_nm2": 0.91, "r²SCAN": {"site_without_the_guest": {"neighbours": "4 Co at a mean 2.31 Å and 5 Si at a mean 2.55 Å", "Voronoi_volume_A3": 12.7}, "guest_off_that_site_A": 1.49, "guest_to_neighbours_A": {"Co": [2.21, 2.26], "Si": [2.3, 2.33, 2.56]}, "guest_Voronoi_volume_A3": 15.7, "largest_move_of_the_host_A": 0.78, "guest_Bader_charge_e": -1.1, "segregation_energy_eV": -0.29}}, {"form": "in place of Si, 1.3 Å from the plane", "such_places_per_nm2": 0.91, "r²SCAN": {"site_without_the_guest": {"neighbours": "1 N at a mean 1.84 Å, 3 Co at a mean 2.33 Å and 2 Si at a mean 2.42 Å", "Voronoi_volume_A3": 12.0}, "guest_off_that_site_A": 0.96, "guest_to_neighbours_A": {"Co": [2.25, 2.29, 2.32], "Si": [2.26, 2.4, 2.54], "N": [2.85, 2.86, 3.03]}, "guest_Voronoi_volume_A3": 13.2, "largest_move_of_the_host_A": 0.9, "guest_Bader_charge_e": -1.07, "segregation_energy_eV": -0.24}}, {"form": "in place of Si, 1.4 Å from the plane", "such_places_per_nm2": 0.91, "r²SCAN": {"site_without_the_guest": {"neighbours": "1 N at a mean 1.82 Å, 3 Co at a mean 2.34 Å and 3 Si at a mean 2.63 Å", "Voronoi_volume_A3": 12.4}, "guest_off_that_site_A": 1.01, "guest_to_neighbours_A": {"Co": [2.2, 2.23, 2.3], "Si": [2.26, 2.36, 2.74], "N": [2.81, 2.93, 3.12]}, "guest_Voronoi_volume_A3": 13.3, "largest_move_of_the_host_A": 0.92, "guest_Bader_charge_e": -1.07, "segregation_energy_eV": 0.22}}, {"form": "in place of Si, 0.7 Å from the plane (the tightest site)", "such_places_per_nm2": 0.91, "r²SCAN": {"site_without_the_guest": {"neighbours": "1 N at a mean 1.81 Å, 3 Co at a mean 2.27 Å and 3 Si at a mean 2.49 Å", "Voronoi_volume_A3": 11.2}, "guest_to_neighbours_A": {"N": [1.89], "Co": [2.09, 2.15, 2.2], "Si": [2.43, 2.58]}, "guest_Voronoi_volume_A3": 11.3, "largest_move_of_the_host_A": 0.67, "guest_Bader_charge_e": -0.43, "segregation_energy_eV": 1.16}}], "lowest_form": {"segregation_energy_eV": {"r²SCAN": -0.75, "PBEsol": -0.32, "RPBE": -0.75}, "agreement": "The methods agree on the sign. In r²SCAN, PBEsol and RPBE the interface binds the guest. They span 0.43 eV, or 57% of the largest."}, "cohesion": {"method": "The cell is parted between its two materials by 13 Å of vacuum, with a dipole correction, and relaxed. The change in the work of separation is the guest's energy on the faces less that in its lowest form at the interface (Rice and Wang's measure), so a positive one strengthens it and a negative one embrittles it. This is ideal brittle parting, with no plasticity, and it matters only as far as the guest gathers there. r²SCAN relaxed 2 of the potential's forms on the faces. The two materials stay joined at the cell's second interface.", "lab_check": "This sort missed its lab check, of the sign of a guest's effect on adhesion. With the guest in the lowest form that counted on either face, r²SCAN (in some cases r²SCAN+rVV10) had the right sign in 12 of 13 cases where it lowers a measured adhesion, and in 6 of 11 where it raises one (3 of 11 before we found values on oxides' faces unsound, and stopped counting them). With the guest kept on the wire's face those were 9 of 13 and 9 of 11. Most of the measurements are loose, and a bare face can be far more reactive than a real one.", "doubts": ["Some of these results are doubtful; see the notes after them."], "with_the_guest_on_the_face_of_the_wire": {"form": "in place of Si, in the outermost plane of the face of CoSi2", "r²SCAN": {"site_without_the_guest": {"neighbours": "3 Co at a mean 2.27 Å and 3 Si at a mean 2.61 Å"}, "guest_to_neighbours_A": {"Co": [2.2, 2.21, 2.21], "Si": [2.77, 2.77, 2.78]}, "largest_move_of_the_host_A": 0.12, "guest_Bader_charge_e": -0.59, "change_in_work_function_eV": -0.05, "segregation_energy_eV": -2.08}, "change_in_work_of_separation_eV_per_guest": {"r²SCAN": -1.33, "PBEsol": -1.57, "RPBE": -1.24}, "at_this_coverage": {"r²SCAN": {"J_m2": -0.19, "percent_of_the_clean_work": -5.9}}, "agreement": "The methods agree on the sign. In r²SCAN, PBEsol and RPBE it lowers the work of this parting, which may not be the easiest. They span 0.33 eV, or 21% of the largest."}, "with_the_guest_on_the_face_of_the_other_material": "No form there counted, so there's no value, though that parting may be the easier one.", "notes_on_the_results": {"doubts": ["In r²SCAN, PBEsol and RPBE, on the faces, the cell without the guest is magnetic, and the guest can change its moments.", "The clean CoSi2 parts more easily within itself, so this isn't where the joint would break, and its own atoms may also gain by staying on the other face."]}}, "structure": {"about": "The lowest form at the interface, relaxed in r²SCAN, in Å, from the guest outwards. The interface is normal to z.", "cell": [[11.276, 0.0, 0.0], [-5.638, 9.765, 0.0], [-1.147, 0.171, 22.609]], "atoms": "S 0.00 0.00 0.00; Co 1.95 -0.64 0.79; Si -0.64 1.98 0.80; Co -1.62 -1.50 0.67; Si -1.29 -0.92 -1.87; Co 0.57 0.37 -2.45; Si 0.41 -2.66 1.14; Si -3.11 -0.05 -0.39; Si 2.56 -0.57 -1.78; N 1.46 -0.32 2.86; Si 2.39 1.95 0.98; Al -0.29 0.14 3.30; N -0.73 1.92 2.63; N -1.63 -1.04 2.82; Si 2.19 -2.60 -0.43; Co 1.02 3.31 -0.11; Co -2.68 2.23 -0.16; Si 0.66 2.63 -2.21; Si -1.22 -3.33 -0.55; Si 0.68 -1.69 -3.49; Co -2.95 0.42 -2.64; Si -1.12 3.76 -0.80; Si -1.14 1.49 -3.59; Co -1.25 -2.89 -2.80; Si 4.11 0.29 1.17; N 0.57 -3.18 2.84; Al 1.93 -1.99 3.42; N 2.35 2.57 2.75; Si -3.93 -1.84 1.09; Al 2.69 0.88 3.51; Si 2.55 1.48 -3.42; Si 3.90 -2.04 1.07; Co 0.86 -4.45 -0.12; Al -1.26 -2.78 3.35; Si 0.65 -3.88 -2.28; Al 0.60 3.15 3.26; Si -2.95 2.66 -2.35; Co 2.58 -2.77 -2.65; Si -4.43 1.30 0.94; Al -2.50 2.44 3.20; Al -3.29 -0.49 3.39; Si 3.17 3.74 -0.42; N -3.93 1.24 2.73; Co -1.14 3.73 -3.06; Si 0.70 0.45 -4.94; Si -3.05 -1.73 -3.63; Co -3.31 -3.91 0.38; Co 4.45 0.43 -2.54; N -0.29 0.18 5.23; Co 2.57 3.73 -2.66; Si -2.96 4.27 0.85; N 3.72 -2.48 2.83; N 4.43 0.44 2.95; Si -4.90 -0.65 -2.13; Si -3.18 -3.87 -2.00; N -2.49 -4.09 2.84; Co 4.01 -3.90 -0.14; N -4.52 -1.80 2.82; Si -4.65 3.12 -0.71; N -2.93 4.25 2.69; Co 5.81 -0.63 0.04; Si -3.03 0.46 -5.05; Si 4.43 -1.66 -3.54; Si -1.19 -2.78 -5.10; N 1.90 -2.08 5.30; Al 1.42 -0.33 5.89; Co 0.70 -1.67 -5.80; N 2.73 0.92 5.37; N -1.17 -2.82 5.27; N 0.57 3.16 5.17; Si 0.77 4.82 -3.69; Al -1.60 -1.06 5.83; Co -1.14 1.54 -5.84; Al -0.74 1.92 5.80; N -2.47 2.43 5.15; Al 5.02 -1.27 3.45; Si -4.90 1.49 -3.53; N -3.34 -0.53 5.27; Si 2.58 -2.74 -5.04; Si 4.49 -3.92 -2.34; Co 2.56 1.55 -5.73; Si -1.14 3.77 -5.28; Si 4.45 0.49 -4.94; Si 6.02 -2.82 -0.64; Al 0.57 -3.31 5.86; Al 4.05 -4.28 3.30; Si -1.15 -0.60 -6.65; Co -6.48 2.02 0.02; Al -5.60 1.77 3.41; Co -4.90 3.75 -2.86; Si -3.05 4.85 -3.67; Si 2.58 3.73 -5.07; Al 2.29 2.67 5.87; Co -3.04 -1.68 -5.95; Al -3.78 1.21 5.84; Si 2.58 -0.58 -6.61; Si 0.72 2.64 -6.63; Si -6.07 3.90 1.04; Al 3.62 -2.59 5.87; N 4.93 -1.32 5.31; Al 4.47 0.43 5.90; Al -4.64 4.81 3.35; N -5.98 3.59 2.80; Co 4.45 -1.65 -5.82; Co 6.35 -2.79 -2.88; Al -2.47 -4.08 5.81; Si -6.77 2.62 -2.17; Si 5.85 -4.73 0.95; Al 0.12 4.91 5.79; Al -4.62 -1.82 5.86; Si 0.70 -3.83 -6.65; Si -3.05 2.65 -6.56; Al -2.90 4.18 5.80; Co -4.94 1.55 -5.78; N -5.53 1.72 5.28; N 4.03 -4.33 5.20; N 1.43 -0.35 7.78; N -1.61 -1.08 7.74; N -0.73 1.90 7.71; N 5.77 -4.82 2.76; Si -4.94 3.76 -5.16; Co 2.58 -4.89 -5.90; Si 0.73 -1.64 -8.09; Si -4.94 -0.57 -6.63; Si -3.03 -3.82 -6.70; Si -1.16 1.58 -8.10; Al -0.30 0.15 8.37; N -4.64 4.71 5.24; N 0.57 -3.34 7.75; N 2.30 2.66 7.76; Si 2.56 1.59 -8.05; Si 6.35 -2.75 -5.15; Al 7.13 -3.59 3.37; N -3.78 1.17 7.74; Al 1.87 -2.10 8.37; Al 2.73 0.90 8.38; Al -1.18 -2.83 8.32; Si 4.47 -3.80 -6.66; Si -3.03 -1.64 -8.21; Al 0.57 3.15 8.33; N 3.60 -2.62 7.75; N 4.47 0.40 7.78; Al -3.35 -0.61 8.32; Al -2.46 2.40 8.32; Al -5.95 3.46 5.86; N -2.46 -4.10 7.70; N 0.13 4.88 7.68; Si -6.85 4.76 -3.65; Co -1.10 -0.59 -9.03; N -4.64 -1.85 7.73; N -2.90 4.15 7.71; Al -7.75 3.97 3.36; Co 2.59 -0.55 -8.99; Si 4.47 -1.60 -8.09; Co 0.70 2.69 -8.97; N 7.05 -3.58 5.26; Si 0.74 0.54 -9.46; Si -4.95 1.63 -8.06; Si -1.19 -4.90 -8.22; Co -3.05 2.70 -8.82; Al 4.90 -1.37 8.34; Co 0.73 -3.80 -9.00; Si 2.60 -4.87 -8.13; Si -6.83 2.63 -6.59; Si -3.03 0.55 -9.43; Si -1.13 -2.72 -9.54; Co 6.40 -4.91 -5.98; N -7.69 3.91 5.26; Al -5.52 1.66 8.33; Si 2.58 -2.69 -9.46; Si -1.19 3.80 -9.42; Al 4.06 -4.38 8.31; Co -6.84 4.83 -5.94; N -0.31 0.13 10.27; Co 4.40 2.66 -8.96; N -5.94 3.43 7.75; Si 4.46 0.52 -9.44; Si 2.58 3.74 -9.53; Al -4.63 4.68 8.32; N 1.87 -2.14 10.28; N -1.19 -2.84 10.22; N 2.74 0.88 10.29; N 0.60 3.13 10.22; Co 4.47 -3.72 -9.03; N -2.46 2.35 10.21; N -3.40 -0.65 10.21; Co 6.34 -0.52 -8.98; Al -0.72 1.93 10.87; Al -1.67 -1.07 10.89; Al 1.43 -0.38 11.00; Si -4.93 3.76 -9.42; Al 0.50 -3.39 10.86; N 4.88 -1.42 10.23; Al 7.07 -3.62 8.23; Al 2.37 2.66 10.89; Al -3.79 1.12 10.77; Si 6.36 -4.86 -8.23; N -5.53 1.65 10.23; Si 6.33 -2.67 -9.54; Al 4.51 0.33 10.87; Al 3.59 -2.72 10.89; Al -2.53 -4.07 10.80; N 4.09 -4.43 10.21; Al 0.21 4.90 10.80; Al -2.88 4.11 10.78; Al -4.66 -1.96 10.79; Al -7.68 3.93 8.33; N -4.61 4.65 10.22; Al -5.93 3.41 10.78; N 7.07 -3.64 10.08; Co 8.23 -3.80 -9.42; N -7.67 3.95 10.22"}, "run_times": ["relaxations with the learned potential PET-MAD, which propose the guest's sites, 3 runs (96 to 212 atoms): 55 to 1,072 s each on 16 vCPUs (AMD EPYC, Intel Xeon).", "r²SCAN relaxation, 16 runs (96 to 212 atoms): 67 to 1,400 s each on 8 vCPUs (AMD EPYC, Intel Xeon).", "r²SCAN single point, with a search for lower electronic states, in the DFT code, 2 runs (96 atoms): 477 to 478 s each on 8 vCPUs (AMD EPYC).", "PBEsol stresses of the perfect crystal, for its lattice, in the DFT code (3 atoms): 6 s on 16 vCPUs (AMD EPYC).", "PBEsol single point, with a search for lower electronic states, in the DFT code, 2 runs (96 atoms): 275 to 282 s each on 8 vCPUs (AMD EPYC).", "RPBE stresses of the perfect crystal, for its lattice, in the DFT code (3 atoms): 6 s on 16 vCPUs (AMD EPYC).", "RPBE single point, with a search for lower electronic states, in the DFT code, 2 runs (96 atoms): 225 to 340 s each on 8 vCPUs (AMD EPYC).", "r²SCAN single point, with a search for lower electronic states, in the DFT code, 3 runs (212 atoms): 1,184 to 1,526 s each on 16 vCPUs (AMD EPYC, Intel Xeon).", "r²SCAN single point, with a search for lower electronic states, in the DFT code, in which at least one calculation stopped for want of memory, 5 runs (212 atoms): 961 to 6,551 s each on 16 vCPUs (AMD EPYC, Intel Xeon).", "r²SCAN single point, with a search for lower electronic states, in the DFT code (212 atoms): 754 s on 32 vCPUs (AMD EPYC).", "r²SCAN single point, with a search for lower electronic states, in the DFT code, 7 runs (212 atoms): 62 to 148 s each on one H100.", "r²SCAN relaxation, 4 runs (212 atoms): 23 to 41 s each on one H100.", "PBEsol single point, with a search for lower electronic states, in the DFT code, 3 runs (212 atoms): 26 to 91 s each on one H100.", "PBEsol single point, with a search for lower electronic states, in the DFT code (212 atoms): 445 s on 16 vCPUs (AMD EPYC).", "RPBE single point, with a search for lower electronic states, in the DFT code, 3 runs (212 atoms): 32 to 86 s each on one H100.", "RPBE single point, with a search for lower electronic states, in the DFT code, 2 runs (212 atoms): 35 to 84 s each on one H200.", "r²SCAN relaxation (212 atoms): 1,210 s on 16 vCPUs (AMD EPYC).", "r²SCAN single point, with a search for lower electronic states, in the DFT code (212 atoms): 40 s on one H200.", "PBEsol single point, with a search for lower electronic states, in the DFT code (212 atoms): 91 s on one H200."]}